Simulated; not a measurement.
{"formula": "Ba4SbN", "space_group": "C2/c", "property": "band gap", "method": {"name": "HSE06, without phonons or spin–orbit coupling", "program": "dft", "known_error": "In our tests HSE06 left no gap in two magnets that are measured to have one of about 1 eV or more."}, "notes": ["The calculation keeps the crystal's symmetry, so it could miss a gap that needs orbitals or charges to order, or atoms to pair.", "The remaining notes are on the crystal's structure and ground state.", "r²SCAN+rVV10 can give a metal moments that are too large, or that the real one lacks, and can choose the wrong order."], "caution": "The crystal's structure or ground state is in some doubt; see the notes after the results.", "structure": {"cell": {"a": 9.198, "b": 16.285, "c": 8.691, "beta": 121.6}, "sites": [["Ba", "8f", 0.1734, 0.219, 0.1713], ["Ba", "8f", 0.2072, 0.0454, 0.5185], ["Sb", "4e", 0, 0.8721, 0.25], ["N", "4e", 0, 0.1276, 0.25]], "relaxed_in": "r²SCAN+rVV10", "starting_structure": "a calculated one from the Alexandria database"}, "values": {"band_gap_eV": 0.0}, "ground_state": {"method": "r²SCAN+rVV10", "program": "dft", "energy_above_hull_meV_per_atom": 131, "band_gap_eV": 0.0, "band_gap_with_spin_orbit_eV": 0.0, "magnetic_order": "ferromagnetic", "kind_of_order_is_decided_in_this_method": false}, "notes_on_the_results": {"notes": ["Neither spin has a gap at the Fermi level in HSE06.", "The remaining notes are on the crystal's structure and ground state.", "The magnetic order is undecided, since a rougher run with opposed spins, which are slight within the atomic spheres, ended near or below parallel spins and wasn't followed up."]}, "run_times": {"this_property": ["HSE06 single point with band energies (12 atoms, 3×3×3 k-mesh, bands at 14 k-points, spin-polarised): 99 s on 32 vCPUs (Intel Xeon)."]}}